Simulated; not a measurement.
{"formula": "VPd6Al", "space_group": "P4/mmm", "property": "magnetic ground state among collinear orders", "method": {"name": "r²SCAN", "program": "dft", "known_error": "On metals of V to Ni other than oxides and halides in our tests, it told rightly whether a magnet has a net moment or is an antiferromagnet in 82 of 96, made strong magnets' net moments 14% too large on average, and gave moments to 13 of 22 that have no magnetic order. Its competing phases and elements may have used any of our builds. Put on one zero, their energies agreed within 0.13 meV per atom in nine of ten, but about one magnetic run in fifty ended in another state."}, "notes": ["The moments are spins alone, and a site's is that within a sphere whose radius is about 0.4 of its atom's shortest bond.", "Plain r²SCAN's moments in the antiferromagnetic metals that we tested were about right where the measured ones are large, but 1 to 2 μB too high where those are about 2 μB or less. Plain r²SCAN also gives moments, small or large, to many metals that have no magnetic order."], "caution": "Some of these results are doubtful; see the notes after them.", "values": {"magnetic_order": "antiferromagnetic", "kind_of_order_is_decided_in_this_method": true, "net_moment_μB_per_formula_unit": 0.0, "site_moments_μB": {"V": [1.59, -1.59]}, "list_of_orders": [{"order": "the ground state's order (spins opposed in all of the V–V pairs at 3.87 Å and all at 7.75 Å)", "energy_meV_per_magnetic_atom": -42}, {"order": "spins opposed in all of the V–V pairs at 3.87 Å and none at 7.75 Å", "energy_meV_per_magnetic_atom": -7.1}, {"order": "spins opposed in none of the V–V pairs at 3.87 Å and all at 7.75 Å", "energy_meV_per_magnetic_atom": -3.3}, {"order": "parallel spins", "energy_meV_per_magnetic_atom": 0}]}, "structure": {"cell": {"a": 3.866, "c": 7.754}, "sites": [["V", "1a", 0, 0, 0], ["Pd", "1c", 0.5, 0.5, 0], ["Pd", "1d", 0.5, 0.5, 0.5], ["Pd", "4i", 0, 0.5, 0.2488], ["Al", "1b", 0, 0, 0.5]], "relaxed_in": "r²SCAN", "starting_structure": "a calculated one from the Alexandria database"}, "ground_state": {"method": "r²SCAN", "program": "dft", "energy_above_hull_meV_per_atom": 2}, "notes_on_the_results": {"notes": ["By their coarse meshes of k-points, the list's energies can be several meV off.", "Spins are opposed in all of the V–V pairs at 3.87 Å and in none at 5.47 Å. The spins form alternating (111) layers, 2.6 Å apart.", "This is the lowest state found from seven collinear starts. The list's distances and energies, per V, are from rougher runs with fewer k-points, on the structure relaxed from parallel spins. With the full k-points, and relaxed only where that promised a gain, this state lies 30 meV per V below parallel spins. Relaxing this order promised next to no gain, so its structure is the one to which the parallel start relaxed. The list leaves out further states, from +51 up."]}}